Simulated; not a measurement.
{"film": "amorphous In–Ga–Zn oxide (In:Ga:Zn = 10:1:1)", "defect": "one H in an oxygen vacancy", "method": "Plane-wave PAW DFT in VASP 6.6.1, with the potentials In_d, Ga_d_GW, Zn, O and H, at 450 eV, in a periodic amorphous cell of about 72 metal atoms, made self-consistent at the one k-point (¼, ¼, ¼). Each run begins with a rough one in PBEsol, which in a charged cell gives a BRMIX warning, as it starts from neutral atoms. Every run is a single point at a structure that r²SCAN relaxed in our DFT code, in a cell that a learned potential had quenched. A defect's structure is a minimum from a search about one site. It needn't be the lowest there, nor its charge the stable one. The cell has one defect for about 100 O, and a uniform background cancels any charge. Its O are matched to the perfect film's by the least movement, which also names any vacant site, and a distance from the defect is from the nearest of that site and its H. r²SCAN and LAK are meta-GGAs, and HSE06 is a screened hybrid. A hyperfine coupling, as ESR or ENDOR sees it, is between the cell's one unpaired electron and a nucleus, with the atoms at rest, scalar relativity and no spin–orbit coupling. It has an isotropic (Fermi contact) part and a dipolar one, and its principal values include both. The core's polarisation is included for O, and left out for the metals. The nuclear g-factors are 5.586 for ¹H, −0.758 for ¹⁷O, 1.231 for ¹¹⁵In, 1.344 for ⁶⁹Ga and 0.350 for ⁶⁷Zn, from PySCF's table. An atom's spin is that within its own sphere, so the atoms' spins add up to less than one, and H's small sphere holds only about 37% of a neutral H atom's. The spread is the share of the atoms over which the spin lies, by the participation ratio of their spins' sizes. The pattern's standard deviation is that in field of all the ESR lines together, resolved splittings included, from the couplings of all the cell's In, Ga and H, taken as those isotopes, over all directions, at a g of 2 and in a much greater field. It isn't one line's width, and where one nucleus gives most of it, ESR may see separate lines. In, Ga and Zn count as bonded to O within 2.65, 2.35 and 2.5 Å, and to H within 2.45, 2.2 and 2.25, and H to O within 1.3.", "film's_making": "The film is modelled by 7 cubic, periodic and stoichiometric cells of 177 atoms, with no surface and no hydrogen of their own. A learned potential cooled each from a melt, at 30 K/ps from 1,900 to 700 K, at no pressure. Most compositions were cooled more slowly, but those like this one then tend to crystallise. 1 more of this film's cells was dropped for beginning to crystallise. r²SCAN relaxed the cells to zero pressure, though a cube keeps a shear stress of about 1 GPa, and aged them: it put a vacancy (neutral, and +2) or a proton at each O, or a hydride beside each metal atom, relaxed, undid that and relaxed again, and kept any form that was over 0.04 eV lower with no O–O or metal–metal bond. A wider search can still find lower ones. A sputtered or ALD film isn't made so, and its structure may differ.", "known_errors": "Such a form is almost never the stable one, and many sites have none. Of about 2,100, 99% lay over the mean of the two neighbouring charges in HSE06, and a neutral H atom by 1.7 to 3.2 eV. In eight small radicals in r²SCAN, each element's largest principal values were on average within 3% of those of PySCF with all electrons. In another, whose spin lies in a p orbital of O, r²SCAN's isotropic part there was 50% too large, and HSE06's 4%. At a Zn with spin in its d shell, the core's term that is left out can exceed the isotropic coupling. In six defects' cells in r²SCAN, four k-points moved the largest isotropic coupling by at most 3%, though in three the gap closed, so a larger cell, which wasn't tried, might not hold the electron so. LAK's and HSE06's values are at r²SCAN's structure, and would differ at their own. No second code has repeated a film.", "lab_check": "Against the largest principal values at ten nuclei, of interstitial Zn in ZnSe, H in CaF₂, muonium in MgO and the radicals ZnH, GaO and InO, HSE06's median miss was 5%, with eight within 30%, which passes our bars of 15% and three quarters. r²SCAN's was 5%, and LAK's 6%. But the only Ga and In among them, in GaO and InO, were 46 and 68% too small in HSE06, 30 and 44% in r²SCAN, and 10 and 12% in LAK. We found no measured coupling of a vacancy, or in a film.", "series": "Hyperfine couplings: single H atoms in oxygen vacancies in amorphous In–Ga–Zn oxide (In:Ga:Zn = 10:1:1)", "cell": {"name": "cell 6, site 133", "atoms_with_no_defect": "In60 Ga6 Zn6 O105", "side_Å": 13.31, "film's_density_g/cm³": 6.57}, "charge": "0", "hydrogen_is": "H on metal", "metals_about_the_vacant_site_in_the_perfect_film": "In4", "atoms_within_4_Å_of_the_defect_or_described_below,_by_their_numbers_in_this_cell,_xyz_in_Å": "the vacant site: 0.24 0.40 -0.28; H 176: 0.00 0.00 0.00; In 36: 0.40 -1.79 0.36; In 25: -1.54 1.03 -0.61; O 130: -0.61 1.59 -2.46; Zn 70: 1.01 2.43 1.21; O 81: 1.29 -1.78 -1.67; O 101: -0.33 -1.50 2.36; In 2: 1.03 0.07 -2.97; In 8: 2.96 1.16 -0.95; O 157: -1.13 2.89 0.34; O 114: -2.37 -0.63 -1.62; O 74: 1.71 2.94 -0.76; O 164: -0.09 1.49 2.57; O 139: -2.80 0.36 0.96; O 158: 2.91 1.30 1.12; O 103: 2.42 -1.94 1.00; In 58: -1.83 -0.19 2.89; Zn 67: 3.16 -0.44 2.00; In 7: 0.74 3.31 -2.63; In 20: -3.65 -1.49 -0.27; O 170: 0.26 -3.82 1.05; In 19: 6.09 -0.56 -0.09; In 18: 4.51 -0.89 -3.38", "about_this_form": ["In r²SCAN this form's highest filled level lies over the conduction edge or within 0.3 eV of it, so in a larger cell the band may take its electrons."], "electrons": "one more than O²⁻, OH⁻, H⁻ and H₂ need", "spin's_spread": {"r²SCAN": 0.052, "LAK": 0.046, "HSE06": 0.044}, "atom_with_the_most_spin_in_its_sphere": {"r²SCAN": "In 8", "LAK": "In 8", "HSE06": "In 8"}, "nuclei,_which_are_any_H_and_the_atoms_with_the_most_spin_or_contact_density": [{"nucleus": "¹H of atom 176", "neighbours_(and_how_many_O_each_metal_has)": "In at 1.87 Å (4 O), In at 1.95 Å (4 O); nearest O at 2.76 and 2.82 Å", "spin_in_s,_p_and_d": {"r²SCAN": "0.008 0.000 0.000", "LAK": "0.007 0.000 0.000", "HSE06": "0.006 0.000 0.000"}, "isotropic_coupling_MHz": {"r²SCAN": 29.9, "LAK": 27.3, "HSE06": 25.0}, "principal_values_MHz": {"r²SCAN": [28.0, 28.4, 33.4], "LAK": [25.2, 25.7, 30.8], "HSE06": [22.8, 23.2, 29.0]}}, {"nucleus": "¹¹⁵In of atom 8", "neighbours": "O at 2.08, 2.15, 2.16 and 2.18 Å; nearest metal In at 2.99 Å", "from_the_defect_Å": 2.9, "in_the_perfect_film": "O at 2.08, 2.13, 2.13, 2.22, 2.28 and 2.35 Å; nearest metal In at 3.17 Å", "moved_from_there_Å": 3.08, "spin_in_s,_p_and_d": {"r²SCAN": "0.089 0.073 0.010", "LAK": "0.097 0.086 0.007", "HSE06": "0.105 0.076 0.011"}, "isotropic_coupling_MHz": {"r²SCAN": 2779, "LAK": 2869, "HSE06": 2946}, "principal_values_MHz": {"r²SCAN": [2699, 2702, 2937], "LAK": [2777, 2781, 3048], "HSE06": [2858, 2862, 3117]}}, {"nucleus": "¹¹⁵In of atom 2", "neighbours": "O at 2.04, 2.17, 2.26, 2.28 and 2.29 Å; nearest metal In at 2.99 Å", "from_the_defect_Å": 2.83, "in_the_perfect_film": "O at 2.08, 2.12, 2.16, 2.28, 2.45 and 2.60 Å; nearest metal In at 3.18 Å", "moved_from_there_Å": 0.22, "spin_in_s,_p_and_d": {"r²SCAN": "0.046 0.034 0.011", "LAK": "0.049 0.040 0.010", "HSE06": "0.053 0.036 0.012"}, "isotropic_coupling_MHz": {"r²SCAN": 1386, "LAK": 1354, "HSE06": 1470}, "principal_values_MHz": {"r²SCAN": [1340, 1343, 1474], "LAK": [1302, 1306, 1454], "HSE06": [1420, 1423, 1565]}}, {"nucleus": "¹⁷O of atom 81", "neighbours_(and_how_many_O_each_metal_has)": "In at 2.22 Å (4 O), In at 2.23 Å (5 O), In at 2.28 Å (5 O), In at 2.48 Å (6 O)", "from_the_defect_Å": 2.76, "in_the_perfect_film": "In at 2.16 Å (6 O), In at 2.17 Å (5 O), In at 2.20 Å (5 O), In at 2.58 Å (6 O)", "moved_from_there_Å": 0.05, "spin_in_s,_p_and_d": {"r²SCAN": "0.006 0.081 0.000", "LAK": "0.006 0.083 0.000", "HSE06": "0.006 0.083 0.000"}, "isotropic_coupling_MHz": {"r²SCAN": -49.9, "LAK": -54.9, "HSE06": -50.3}, "principal_values_MHz": {"r²SCAN": [-34.6, -34.8, -80.4], "LAK": [-40.5, -40.5, -83.7], "HSE06": [-34.0, -34.6, -82.2]}}, {"nucleus": "¹⁷O of atom 74", "neighbours_(and_how_many_O_each_metal_has)": "In at 2.14 Å (6 O), Zn at 2.15 Å (5 O), In at 2.17 Å (6 O), In at 2.18 Å (4 O)", "from_the_defect_Å": 2.97, "in_the_perfect_film": "In at 2.07 Å (6 O), In at 2.08 Å (6 O), In at 2.09 Å (6 O)", "moved_from_there_Å": 0.21, "spin_in_s,_p_and_d": {"r²SCAN": "0.005 0.058 0.000", "LAK": "0.005 0.061 0.000", "HSE06": "0.005 0.059 0.000"}, "isotropic_coupling_MHz": {"r²SCAN": -44.4, "LAK": -46.6, "HSE06": -45.1}, "principal_values_MHz": {"r²SCAN": [-33.0, -33.2, -67.0], "LAK": [-35.3, -35.6, -68.7], "HSE06": [-33.3, -33.5, -68.6]}}, {"nucleus": "¹¹⁵In of atom 19", "neighbours": "O at 2.06, 2.12, 2.17, 2.20, 2.35 and 2.43 Å; nearest metal In at 3.25 Å", "from_the_defect_Å": 5.93, "in_the_perfect_film": "O at 2.06, 2.07, 2.17, 2.34, 2.35 and 2.51 Å; nearest metal In at 3.25 Å", "moved_from_there_Å": 0.02, "spin_in_s,_p_and_d": {"r²SCAN": "0.004 0.002 0.001", "LAK": "0.003 0.002 0.001", "HSE06": "0.004 0.002 0.001"}, "isotropic_coupling_MHz": {"r²SCAN": 114, "LAK": 92, "HSE06": 98}, "principal_values_MHz": {"r²SCAN": [111, 112, 120], "LAK": [89, 89, 98], "HSE06": [95, 95, 104]}}, {"nucleus": "¹¹⁵In of atom 18", "neighbours": "O at 2.11, 2.13, 2.14, 2.19 and 2.27 Å; nearest metal In at 3.12 Å", "from_the_defect_Å": 5.43, "in_the_perfect_film": "O at 2.06, 2.13, 2.14, 2.14 and 2.30 Å; nearest metal In at 3.10 Å", "moved_from_there_Å": 0.18, "spin_in_s,_p_and_d": {"r²SCAN": "0.003 0.000 0.000", "LAK": "0.002 -0.001 0.000", "HSE06": "0.003 0.000 0.000"}, "isotropic_coupling_MHz": {"r²SCAN": 88.2, "LAK": 57.5, "HSE06": 71.2}, "principal_values_MHz": {"r²SCAN": [87.5, 88.1, 89.0], "LAK": [56.8, 57.8, 57.9], "HSE06": [70.6, 71.1, 72.0]}}], "ESR_pattern's_standard_deviation_mT": {"whole": {"r²SCAN": 319.6, "LAK": 326.2, "HSE06": 338.5}, "without_the_nucleus_that_adds_most": {"r²SCAN": 143.9, "LAK": 140.0, "HSE06": 152.0}}, "run_times": ["r²SCAN single point with spin, and hyperfine couplings, in VASP (177 atoms): 2,677 s on 16 vCPUs (AMD EPYC).", "LAK single point with spin, and hyperfine couplings, in VASP (177 atoms): 3,643 s on 16 vCPUs (AMD EPYC).", "HSE06 single point with spin, and hyperfine couplings, in VASP (177 atoms): 3,052 s on 32 vCPUs (Intel Xeon)."]}